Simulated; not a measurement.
{"formula": "CsNiOs2O8", "space_group": "P-1", "property": "relaxed structure and formation energy", "method": {"name": "r²SCAN+U (U = 2.4 eV on Ni)", "program": "dft", "known_error": "On oxides and halides with a U in our tests, it missed measured formation enthalpies by 0.03 eV per atom and volumes by 1% on average. Its competing phases and elements may have used any of our builds. Put on one zero, their energies agreed within 0.13 meV per atom in nine of ten, but about one magnetic run in fifty ended in another state."}, "notes": ["A learned potential took the relaxation's first steps, and DFT finished it. No distortion of lower symmetry was looked for, except any that an order of spins or orbitals brings, so the crystal may be unstable against one.", "The values with spin–orbit coupling rest on a further run, with no atom moved and the spins started along c. All the others leave it out.", "The hull is built from a list of measured and predicted phases of these elements, in the same method. Most of those were relaxed by a learned potential and then loosely by DFT, which in a few left the potential's cell as it was.", "The energies of the metals with a U, and of O₂, F₂ and Cl₂, each have a shift that is fitted to measured formation enthalpies.", "The states at the Fermi level are averaged over about 0.1 eV.", "A label such as O1 counts that element's sites, in the structure's order.", "The formation energy is relative to bcc Cs, Ni's fitted energy, hcp Os and O₂'s fitted energy.", "Our list of phases has no other structure of this formula, so none was compared.", "The magnetic orders were compared without spin–orbit coupling, which is strong on Os, and can change which is lowest.", "r²SCAN+U can choose the wrong magnetic order, or give one to a crystal that really has none."], "caution": "Some of these results are doubtful; see the notes after them.", "values": {"formation_energy_eV_per_atom": -1.257, "energy_above_hull_meV_per_atom": 107, "band_gap_eV": 0.0, "states_at_fermi_level_per_eV_per_atom": 0.47, "unenhanced_sommerfeld_coefficient_mJ_per_K2_per_mol_of_atoms": 1.12, "density_g_per_cm3": 5.56, "volume_Å3_per_atom": 17.41, "magnetic_order": "ferrimagnetic", "kind_of_order_is_decided_in_this_method": false, "net_moment_μB_per_formula_unit": 1.0, "formation_energy_with_spin_orbit_eV_per_atom": -1.258, "band_gap_with_spin_orbit_eV": 0.0, "states_at_fermi_level_with_spin_orbit_per_eV_per_atom": 0.48, "dimensions_of_bonding": 3, "is_polar": false, "nearest_neighbours_Å": {"Os–O": 1.75, "Ni–O": 2.01, "Cs–O": 3.13}, "neighbours": {"Cs": "12 O at 3.13 to 3.68 Å", "Ni": "6 O (2 at 2.01 and 4 at 2.04 Å) [NiO₆ octahedron]", "Os": "4 O at 1.75 to 1.78 Å [OsO₄ tetrahedron, angles 106 to 119°]", "O1, O2 and O3": "1 Os at 1.76 to 1.78 Å, 1 Ni at 2.01 to 2.04 Å (Os–O–Ni 130 to 139°) and 1 Cs at 3.45 to 3.68 Å", "O4": "1 Os at 1.75 Å and 3 Cs (1 at 3.13, 1 at 3.18 and 1 at 3.20 Å)"}, "shortest_distances_of_other_pairs_Å": {"Ni–Os": 3.43, "Cs–Os": 3.94}, "lowest_mixture_of_other_formulas": [{"formula": "CsOs2O6", "space_group": "Fd-3m", "share_of_atoms": 0.45, "formation_energy_eV_per_atom": -1.459, "structure_is_from": "the Materials Project"}, {"formula": "Cs2Os2O9", "space_group": "P1", "share_of_atoms": 0.217, "formation_energy_eV_per_atom": -1.44, "structure_is_from": "our own calculations"}, {"formula": "NiO", "space_group": "Fm-3m", "share_of_atoms": 0.167, "formation_energy_eV_per_atom": -1.234, "structure_is_from": "the Materials Project"}, {"formula": "OsO4", "space_group": "C2/c", "share_of_atoms": 0.167, "formation_energy_eV_per_atom": -1.141, "structure_is_from": "the Materials Project"}], "energy_above_that_mixture_meV_per_atom": 107}, "structure": {"cell": {"a": 5.145, "b": 5.287, "c": 8.705, "alpha": 89.62, "beta": 87.85, "gamma": 62.01}, "sites": [["Cs", "1a", 0, 0, 0], ["Ni", "1b", 0, 0, 0.5], ["Os", "2i", 0.3342, 0.3364, 0.6975], ["O", "2i", 0.0325, 0.2831, 0.6455], ["O", "2i", 0.2768, 0.6761, 0.6349], ["O", "2i", 0.3427, 0.9701, 0.3683], ["O", "2i", 0.3475, 0.3401, 0.8981]], "relaxed_in": "r²SCAN+U (U = 2.4 eV on Ni)", "before_relaxation": {"source": "a calculated one from the Alexandria database", "space_group": "P-3", "cell": {"a": 5.49, "c": 8.682}, "sites": [["Cs", "1a", 0, 0, 0], ["Ni", "1b", 0, 0, 0.5], ["Os", "2d", "1/3", "2/3", 0.2996], ["O", "2d", "1/3", "2/3", 0.0947], ["O", "6g", 0.0581, 0.3266, 0.3591]]}}, "notes_on_the_results": {"notes": ["The crystal's relaxation began in space group P-3 with 12 atoms in the primitive cell, and didn't keep that symmetry.", "Through its 6 O, Ni shares corners with 6 Os. Through its 4 O, Os shares corners with 3 Ni. That count leaves out Cs.", "The magnetic order is undecided, since the lowest states are too close to rank with confidence.", "The starting structure's symmetry leaves electrons in a partly filled degenerate level, so strains that split it were tried too, and led to this state.", "Occupations of the d shells' natural orbitals, out of 1 for each spin, with U = 2.4 eV on Ni: Ni, majority 0.99 × 3, 0.98 × 2 and minority 0.99 × 2, 0.98, 0.19, 0.17.", "The electrons with a U may settle in several states, and this is the lowest that a search found in this cell.", "Its Fermi level lies about 0.2 eV below a gap of about 0.4 eV, with 1 hole between them for every 12 atoms.", "The crystal comes out as a metal with its U, which suits insulators: a U favours moments, and an order of charges or orbitals that would open a gap can be missed."]}, "run_times": {"relaxation_and_ground_state": ["The learned potential PET-OMat, first guess at the structure, which DFT may not use (12 atoms): 11 s on 4 vCPUs (AMD EPYC).", "r²SCAN+U single point, 14 runs (12 atoms): from 10 s (75 k-points, spin-polarised, light settings) to 50 s (150 k-points, spin-polarised, light settings) on 4 vCPUs (Intel Xeon), summing to 5.4 min.", "r²SCAN+U single point, 68 runs (spin-polarised): from 8 s (12 atoms, 120 k-points, light settings) to 2.1 min (24 atoms, 252 k-points) on 16 vCPUs, summing to 25 min.", "r²SCAN+U search for the lowest filling of the orbitals, 3 runs (12 atoms, 18 k-points, spin-polarised, light settings): 18 s to 2.1 min each on 4 vCPUs (Intel Xeon), summing to 3.2 min.", "r²SCAN+U relaxation, 12 runs (spin-polarised): from 31 s (12 atoms, 192 k-points, 5 steps) to 4.0 min (12 atoms, 196 k-points, 18 steps) on 16 vCPUs (Intel Xeon), summing to 19 min.", "r²SCAN+U single point with band energies, 3 runs (12 atoms, 432 k-points, spin-polarised): from 42 s (bands at 15 k-points) to 66 s (bands at 562 k-points) on 16 vCPUs (Intel Xeon), summing to 2.6 min.", "r²SCAN+U single point with density of states (12 atoms, 108 k-points, 864-point k-mesh for the density of states, spin-polarised): 28 s on 16 vCPUs (Intel Xeon).", "r²SCAN+U+SOC single point with density of states (12 atoms, 108 k-points, 864-point k-mesh for the density of states): 2.4 min on 16 vCPUs (Intel Xeon).", "Together these used 14 vCPU-hours."]}}